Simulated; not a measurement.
{"formula": "GaAlO3", "space_group": "Pna2_1", "property": "infrared spectrum", "method": {"name": "r²SCAN, from the harmonic vibrations at Γ and the Born charges", "program": "dft", "known_error": "In our tests of r²SCAN on 200 measured infrared and Raman lines of 41 crystals, half of the frequencies were within 1.6% and nine in ten within 7%, soft ones worst, but no intensity was compared with a measurement."}, "notes": ["By symmetry, the optical modes are 30A2, seen in Raman spectra alone; and 29A1 + 29B1 + 29B2, seen in both Raman and infrared spectra.", "Only a few kinds of bond are examined in naming a mode's motion, so it may also stretch others.", "The lines are at their harmonic, transverse frequencies. Stability away from Γ wasn't calculated. Intensities are areas, averaged over directions and for a mole of the formula as it's written. A relative one has the largest as 100, and is null where symmetry forbids the line. Brackets give the direction of the field that is absorbed. Only the main shares of the kinetic energy are given.", "The remaining notes are on the crystal's structure and ground state.", "The gap in r²SCAN is typically 20 to 30% too narrow, by our tests."], "caution": "Some of these results are doubtful; see the notes after them.", "structure": {"cell": {"a": 4.94, "b": 8.513, "c": 9.063}, "sites": [["Ga", "4a", 0.1811, 0.1495, 0], ["Ga", "4a", 0.1848, 0.8421, 0.1862], ["Al", "4a", 0.1787, 0.4659, 0.2016], ["Al", "4a", 0.1888, 0.1576, 0.4093], ["O", "4a", 0.0175, 0.6793, 0.0592], ["O", "4a", 0.0301, 0.3359, 0.0597], ["O", "4a", 0.0372, 0.0126, 0.5605], ["O", "4a", 0.1491, 0.8308, 0.8223], ["O", "4a", 0.1511, 0.5073, 0.7909], ["O", "4a", 0.1685, 0.155, 0.7954]], "relaxed_in": "r²SCAN", "starting_structure": "a calculated one from the Materials Project"}, "values": {"infrared_active_lines": 87, "strongest_line_cm-1": 458, "its_intensity_km_per_mol": 334, "total_intensity_km_per_mol": 3723, "highest_polar_longitudinal_frequency_cm-1": 852, "lines": [{"frequency_cm-1": 100, "symmetry": "A1 (∥ c)", "relative_intensity": 3, "raman_active": true, "kinetic_energy": "Ga 58%, O 31%"}, {"frequency_cm-1": 105, "symmetry": "B1 (∥ a)", "relative_intensity": 17, "raman_active": true, "kinetic_energy": "O 49%, Al 28%, Ga 24%"}, {"frequency_cm-1": 109, "symmetry": "A2", "relative_intensity": null, "raman_active": true, "kinetic_energy": "Ga 58%, O 35%"}, {"frequency_cm-1": 129, "symmetry": "B2 (∥ b)", "relative_intensity": 6, "raman_active": true, "kinetic_energy": "Ga 47%, Al 29%, O 25%"}, {"frequency_cm-1": 139, "symmetry": "A2", "relative_intensity": null, "raman_active": true, "kinetic_energy": "O 43%, Al 34%, Ga 23%"}, {"frequency_cm-1": 141, "symmetry": "A1 (∥ c)", "relative_intensity": 5, "raman_active": true, "kinetic_energy": "Ga 73%, O 22%"}, {"frequency_cm-1": 147, "symmetry": "B1 (∥ a)", "relative_intensity": 0, "raman_active": true, "kinetic_energy": "Ga 65%, O 23%"}, {"frequency_cm-1": 158, "symmetry": "A1 (∥ c)", "relative_intensity": 3, "raman_active": true, "kinetic_energy": "Al 40%, Ga 31%, O 29%"}, {"frequency_cm-1": 160, "symmetry": "B2 (∥ b)", "relative_intensity": 2, "raman_active": true, "kinetic_energy": "Ga 78%, O 17%"}, {"frequency_cm-1": 163, "symmetry": "A2", "relative_intensity": null, "raman_active": true, "kinetic_energy": "Ga 67%, Al 17%, O 16%"}, {"frequency_cm-1": 166, "symmetry": "B1 (∥ a)", "relative_intensity": 0, "raman_active": true, "kinetic_energy": "Ga 76%"}, {"frequency_cm-1": 184, "symmetry": "A2", "relative_intensity": null, "raman_active": true, "kinetic_energy": "Ga 80%"}, {"frequency_cm-1": 185, "symmetry": "B2 (∥ b)", "relative_intensity": 8, "raman_active": true, "kinetic_energy": "Ga 63%, O 25%"}, {"frequency_cm-1": 190, "symmetry": "A1 (∥ c)", "relative_intensity": 4, "raman_active": true, "kinetic_energy": "Ga 71%, O 16%"}, {"frequency_cm-1": 194, "symmetry": "A1 (∥ c)", "relative_intensity": 0, "raman_active": true, "kinetic_energy": "Al 38%, Ga 36%, O 26%"}, {"frequency_cm-1": 195, "symmetry": "A2", "relative_intensity": null, "raman_active": true, "kinetic_energy": "Ga 62%, O 22%, Al 16%"}, {"frequency_cm-1": 207, "symmetry": "B2 (∥ b)", "relative_intensity": 0, "raman_active": true, "kinetic_energy": "Ga 63%, Al 21%, O 17%"}, {"frequency_cm-1": 208, "symmetry": "B1 (∥ a)", "relative_intensity": 2, "raman_active": true, "kinetic_energy": "Ga 80%"}, {"frequency_cm-1": 213, "symmetry": "A2", "relative_intensity": null, "raman_active": true, "kinetic_energy": "O 57%, Ga 22%, Al 21%"}, {"frequency_cm-1": 222, "symmetry": "A1 (∥ c)", "relative_intensity": 36, "raman_active": true, "kinetic_energy": "O 49%, Ga 35%, Al 17%"}, {"frequency_cm-1": 230, "symmetry": "A1 (∥ c)", "relative_intensity": 24, "raman_active": true, "kinetic_energy": "Ga 46%, O 31%, Al 23%"}, {"frequency_cm-1": 245, "symmetry": "A2", "relative_intensity": null, "raman_active": true, "kinetic_energy": "Ga 48%, O 35%, Al 17%"}, {"frequency_cm-1": 247, "symmetry": "B1 (∥ a)", "relative_intensity": 2, "raman_active": true, "kinetic_energy": "Ga 64%, O 19%, Al 18%"}, {"frequency_cm-1": 247, "symmetry": "B2 (∥ b)", "relative_intensity": 17, "raman_active": true, "kinetic_energy": "Al 35%, O 33%, Ga 32%"}, {"frequency_cm-1": 264, "symmetry": "B2 (∥ b)", "relative_intensity": 29, "raman_active": true, "kinetic_energy": "Ga 51%, O 42%"}, {"frequency_cm-1": 265, "symmetry": "A2", "relative_intensity": null, "raman_active": true, "kinetic_energy": "Ga 67%, O 19%"}, {"frequency_cm-1": 268, "symmetry": "B1 (∥ a)", "relative_intensity": 4, "raman_active": true, "kinetic_energy": "Ga 54%, O 42%"}, {"frequency_cm-1": 270, "symmetry": "A1 (∥ c)", "relative_intensity": 4, "raman_active": true, "kinetic_energy": "Ga 64%, O 24%"}, {"frequency_cm-1": 274, "symmetry": "B1 (∥ a)", "relative_intensity": 2, "raman_active": true, "kinetic_energy": "Ga 68%, O 26%"}, {"frequency_cm-1": 281, "symmetry": "B2 (∥ b)", "relative_intensity": 0, "raman_active": true, "kinetic_energy": "Ga 66%, O 30%"}, {"frequency_cm-1": 284, "symmetry": "B2 (∥ b)", "relative_intensity": 18, "raman_active": true, "kinetic_energy": "O 55%, Al 31%"}, {"frequency_cm-1": 292, "symmetry": "A2", "relative_intensity": null, "raman_active": true, "kinetic_energy": "O 71%, Al 20%"}, {"frequency_cm-1": 293, "symmetry": "B1 (∥ a)", "relative_intensity": 0, "raman_active": true, "kinetic_energy": "O 61%, Ga 20%, Al 19%"}, {"frequency_cm-1": 296, "symmetry": "A1 (∥ c)", "relative_intensity": 2, "raman_active": true, "kinetic_energy": "O 76%, Al 16%"}, {"frequency_cm-1": 301, "symmetry": "A2", "relative_intensity": null, "raman_active": true, "kinetic_energy": "Ga 50%, O 27%, Al 23%"}, {"frequency_cm-1": 311, "symmetry": "B1 (∥ a)", "relative_intensity": 23, "raman_active": true, "kinetic_energy": "O 63%, Al 25%"}, {"frequency_cm-1": 317, "symmetry": "B2 (∥ b)", "relative_intensity": 12, "raman_active": true, "kinetic_energy": "O 69%, Al 16%"}, {"frequency_cm-1": 331, "symmetry": "B1 (∥ a)", "relative_intensity": 0, "raman_active": true, "kinetic_energy": "O 70%, Al 25%"}, {"frequency_cm-1": 337, "symmetry": "A1 (∥ c)", "relative_intensity": 0, "raman_active": true, "kinetic_energy": "O 62%, Ga 23%"}, {"frequency_cm-1": 338, "symmetry": "A2", "relative_intensity": null, "raman_active": true, "kinetic_energy": "O 49%, Al 43%"}, {"frequency_cm-1": 346, "symmetry": "B2 (∥ b)", "relative_intensity": 14, "raman_active": true, "kinetic_energy": "O 63%, Ga 22%"}, {"frequency_cm-1": 349, "symmetry": "B1 (∥ a)", "relative_intensity": 66, "raman_active": true, "kinetic_energy": "O 51%, Al 37%"}, {"frequency_cm-1": 356, "symmetry": "B1 (∥ a)", "relative_intensity": 9, "raman_active": true, "kinetic_energy": "Al 54%, O 43%"}, {"frequency_cm-1": 356, "symmetry": "A1 (∥ c)", "relative_intensity": 0, "raman_active": true, "kinetic_energy": "O 66%, Al 24%"}, {"frequency_cm-1": 360, "symmetry": "A2", "relative_intensity": null, "raman_active": true, "kinetic_energy": "O 67%, Al 22%"}, {"frequency_cm-1": 363, "symmetry": "B2 (∥ b)", "relative_intensity": 9, "raman_active": true, "kinetic_energy": "Al 51%, O 42%"}, {"frequency_cm-1": 373, "symmetry": "A2", "relative_intensity": null, "raman_active": true, "kinetic_energy": "O 51%, Al 33%, Ga 16%"}, {"frequency_cm-1": 377, "symmetry": "B1 (∥ a)", "relative_intensity": 1, "raman_active": true, "kinetic_energy": "O 81%, Al 18%", "motion": "stretches Ga–O"}, {"frequency_cm-1": 379, "symmetry": "B2 (∥ b)", "relative_intensity": 0, "raman_active": true, "kinetic_energy": "O 59%, Al 32%"}, {"frequency_cm-1": 384, "symmetry": "A1 (∥ c)", "relative_intensity": 0, "raman_active": true, "kinetic_energy": "O 79%"}, {"frequency_cm-1": 392, "symmetry": "A1 (∥ c)", "relative_intensity": 15, "raman_active": true, "kinetic_energy": "O 80%, Al 16%", "motion": "stretches Ga–O and Al–O"}, {"frequency_cm-1": 412, "symmetry": "B1 (∥ a)", "relative_intensity": 8, "raman_active": true, "kinetic_energy": "O 66%, Al 26%"}, {"frequency_cm-1": 415, "symmetry": "B2 (∥ b)", "relative_intensity": 16, "raman_active": true, "kinetic_energy": "O 52%, Al 38%", "motion": "stretches Al–O"}, {"frequency_cm-1": 418, "symmetry": "A2", "relative_intensity": null, "raman_active": true, "kinetic_energy": "Al 60%, O 27%"}, {"frequency_cm-1": 420, "symmetry": "B1 (∥ a)", "relative_intensity": 4, "raman_active": true, "kinetic_energy": "O 80%, Al 16%"}, {"frequency_cm-1": 422, "symmetry": "A1 (∥ c)", "relative_intensity": 3, "raman_active": true, "kinetic_energy": "O 69%, Al 23%"}, {"frequency_cm-1": 428, "symmetry": "B2 (∥ b)", "relative_intensity": 6, "raman_active": true, "kinetic_energy": "O 89%", "motion": "stretches Ga–O"}, {"frequency_cm-1": 433, "symmetry": "A2", "relative_intensity": null, "raman_active": true, "kinetic_energy": "O 51%, Al 38%"}, {"frequency_cm-1": 433, "symmetry": "B1 (∥ a)", "relative_intensity": 0, "raman_active": true, "kinetic_energy": "O 67%, Al 31%"}, {"frequency_cm-1": 438, "symmetry": "A2", "relative_intensity": null, "raman_active": true, "kinetic_energy": "O 79%, Al 18%", "motion": "stretches Ga–O and Al–O"}, {"frequency_cm-1": 438, "symmetry": "A1 (∥ c)", "relative_intensity": 0, "raman_active": true, "kinetic_energy": "Al 48%, O 42%", "motion": "stretches Al–O"}, {"frequency_cm-1": 443, "symmetry": "B2 (∥ b)", "relative_intensity": 27, "raman_active": true, "kinetic_energy": "Al 57%, O 27%, Ga 15%"}, {"frequency_cm-1": 455, "symmetry": "B1 (∥ a)", "relative_intensity": 0, "raman_active": true, "kinetic_energy": "Al 63%, O 34%"}, {"frequency_cm-1": 458, "symmetry": "A1 (∥ c)", "relative_intensity": 100, "raman_active": true, "kinetic_energy": "O 61%, Al 34%", "motion": "stretches Al–O and Ga–O"}, {"frequency_cm-1": 464, "symmetry": "A2", "relative_intensity": null, "raman_active": true, "kinetic_energy": "O 64%, Al 34%"}, {"frequency_cm-1": 466, "symmetry": "B2 (∥ b)", "relative_intensity": 55, "raman_active": true, "kinetic_energy": "O 55%, Al 24%, Ga 21%", "motion": "stretches Ga–O"}, {"frequency_cm-1": 473, "symmetry": "A1 (∥ c)", "relative_intensity": 22, "raman_active": true, "kinetic_energy": "Al 49%, O 43%"}, {"frequency_cm-1": 483, "symmetry": "A1 (∥ c)", "relative_intensity": 23, "raman_active": true, "kinetic_energy": "O 56%, Al 36%"}, {"frequency_cm-1": 487, "symmetry": "B2 (∥ b)", "relative_intensity": 23, "raman_active": true, "kinetic_energy": "O 55%, Al 43%", "motion": "stretches Al–O"}, {"frequency_cm-1": 488, "symmetry": "B1 (∥ a)", "relative_intensity": 14, "raman_active": true, "kinetic_energy": "O 70%, Al 24%"}, {"frequency_cm-1": 498, "symmetry": "B2 (∥ b)", "relative_intensity": 15, "raman_active": true, "kinetic_energy": "O 74%, Al 24%", "motion": "stretches Al–O and Ga–O"}, {"frequency_cm-1": 499, "symmetry": "A2", "relative_intensity": null, "raman_active": true, "kinetic_energy": "O 80%, Al 16%"}, {"frequency_cm-1": 512, "symmetry": "A2", "relative_intensity": null, "raman_active": true, "kinetic_energy": "O 84%"}, {"frequency_cm-1": 524, "symmetry": "B1 (∥ a)", "relative_intensity": 47, "raman_active": true, "kinetic_energy": "O 75%, Al 24%"}, {"frequency_cm-1": 527, "symmetry": "A1 (∥ c)", "relative_intensity": 34, "raman_active": true, "kinetic_energy": "O 68%, Al 21%", "motion": "stretches Ga–O and Al–O"}, {"frequency_cm-1": 530, "symmetry": "B2 (∥ b)", "relative_intensity": 27, "raman_active": true, "kinetic_energy": "O 59%, Al 40%"}, {"frequency_cm-1": 531, "symmetry": "A2", "relative_intensity": null, "raman_active": true, "kinetic_energy": "O 89%", "motion": "stretches Al–O and Ga–O"}, {"frequency_cm-1": 539, "symmetry": "A1 (∥ c)", "relative_intensity": 13, "raman_active": true, "kinetic_energy": "O 82%, Al 16%", "motion": "stretches Al–O and Ga–O"}, {"frequency_cm-1": 550, "symmetry": "A1 (∥ c)", "relative_intensity": 0, "raman_active": true, "kinetic_energy": "O 54%, Al 45%"}, {"frequency_cm-1": 555, "symmetry": "B1 (∥ a)", "relative_intensity": 88, "raman_active": true, "kinetic_energy": "O 70%, Al 28%", "motion": "stretches Al–O"}, {"frequency_cm-1": 557, "symmetry": "B2 (∥ b)", "relative_intensity": 2, "raman_active": true, "kinetic_energy": "O 75%, Al 24%", "motion": "stretches Al–O and Ga–O"}, {"frequency_cm-1": 569, "symmetry": "A2", "relative_intensity": null, "raman_active": true, "kinetic_energy": "Al 77%, O 15%", "motion": "stretches Al–O"}, {"frequency_cm-1": 579, "symmetry": "A1 (∥ c)", "relative_intensity": 0, "raman_active": true, "kinetic_energy": "O 76%, Al 23%", "motion": "stretches Al–O"}, {"frequency_cm-1": 580, "symmetry": "B2 (∥ b)", "relative_intensity": 10, "raman_active": true, "kinetic_energy": "O 86%", "motion": "stretches Ga–O"}, {"frequency_cm-1": 581, "symmetry": "B1 (∥ a)", "relative_intensity": 1, "raman_active": true, "kinetic_energy": "O 83%", "motion": "stretches Ga–O and Al–O"}, {"frequency_cm-1": 585, "symmetry": "A2", "relative_intensity": null, "raman_active": true, "kinetic_energy": "O 93%", "motion": "stretches Ga–O"}, {"frequency_cm-1": 606, "symmetry": "B1 (∥ a)", "relative_intensity": 21, "raman_active": true, "kinetic_energy": "O 80%, Al 19%", "motion": "stretches Al–O"}, {"frequency_cm-1": 609, "symmetry": "B2 (∥ b)", "relative_intensity": 0, "raman_active": true, "kinetic_energy": "O 81%, Al 16%", "motion": "stretches Al–O"}, {"frequency_cm-1": 614, "symmetry": "A2", "relative_intensity": null, "raman_active": true, "kinetic_energy": "O 80%, Al 18%", "motion": "stretches Al–O"}, {"frequency_cm-1": 633, "symmetry": "A1 (∥ c)", "relative_intensity": 34, "raman_active": true, "kinetic_energy": "O 87%", "motion": "stretches Ga–O"}, {"frequency_cm-1": 634, "symmetry": "A2", "relative_intensity": null, "raman_active": true, "kinetic_energy": "O 91%", "motion": "stretches Ga–O"}, {"frequency_cm-1": 641, "symmetry": "A1 (∥ c)", "relative_intensity": 2, "raman_active": true, "kinetic_energy": "O 88%", "motion": "stretches Al–O and Ga–O"}, {"frequency_cm-1": 647, "symmetry": "B2 (∥ b)", "relative_intensity": 0, "raman_active": true, "kinetic_energy": "O 93%", "motion": "stretches Ga–O"}, {"frequency_cm-1": 654, "symmetry": "B1 (∥ a)", "relative_intensity": 4, "raman_active": true, "kinetic_energy": "O 87%", "motion": "stretches Al–O and Ga–O"}, {"frequency_cm-1": 658, "symmetry": "A2", "relative_intensity": null, "raman_active": true, "kinetic_energy": "O 88%", "motion": "stretches Al–O and Ga–O"}, {"frequency_cm-1": 668, "symmetry": "B2 (∥ b)", "relative_intensity": 30, "raman_active": true, "kinetic_energy": "O 92%", "motion": "stretches Ga–O"}, {"frequency_cm-1": 677, "symmetry": "B1 (∥ a)", "relative_intensity": 34, "raman_active": true, "kinetic_energy": "O 87%", "motion": "stretches Ga–O"}, {"frequency_cm-1": 681, "symmetry": "A1 (∥ c)", "relative_intensity": 0, "raman_active": true, "kinetic_energy": "O 85%", "motion": "stretches Ga–O and Al–O"}, {"frequency_cm-1": 684, "symmetry": "B2 (∥ b)", "relative_intensity": 5, "raman_active": true, "kinetic_energy": "O 89%", "motion": "stretches Al–O"}, {"frequency_cm-1": 692, "symmetry": "A2", "relative_intensity": null, "raman_active": true, "kinetic_energy": "O 92%", "motion": "stretches Al–O"}, {"frequency_cm-1": 700, "symmetry": "A1 (∥ c)", "relative_intensity": 0, "raman_active": true, "kinetic_energy": "O 91%", "motion": "stretches Ga–O and Al–O"}, {"frequency_cm-1": 705, "symmetry": "B1 (∥ a)", "relative_intensity": 18, "raman_active": true, "kinetic_energy": "O 90%", "motion": "stretches Al–O and Ga–O"}, {"frequency_cm-1": 713, "symmetry": "A2", "relative_intensity": null, "raman_active": true, "kinetic_energy": "O 88%", "motion": "stretches Al–O"}, {"frequency_cm-1": 715, "symmetry": "A1 (∥ c)", "relative_intensity": 6, "raman_active": true, "kinetic_energy": "O 90%", "motion": "stretches Al–O and Ga–O"}, {"frequency_cm-1": 719, "symmetry": "B1 (∥ a)", "relative_intensity": 11, "raman_active": true, "kinetic_energy": "O 81%", "motion": "stretches Ga–O and Al–O"}, {"frequency_cm-1": 728, "symmetry": "B2 (∥ b)", "relative_intensity": 0, "raman_active": true, "kinetic_energy": "O 88%", "motion": "stretches Al–O"}, {"frequency_cm-1": 733, "symmetry": "B2 (∥ b)", "relative_intensity": 0, "raman_active": true, "kinetic_energy": "O 94%", "motion": "stretches Ga–O"}, {"frequency_cm-1": 735, "symmetry": "B1 (∥ a)", "relative_intensity": 0, "raman_active": true, "kinetic_energy": "O 92%", "motion": "stretches Ga–O"}, {"frequency_cm-1": 748, "symmetry": "A2", "relative_intensity": null, "raman_active": true, "kinetic_energy": "O 94%", "motion": "stretches Ga–O"}, {"frequency_cm-1": 758, "symmetry": "A1 (∥ c)", "relative_intensity": 28, "raman_active": true, "kinetic_energy": "O 88%", "motion": "stretches Al–O"}, {"frequency_cm-1": 760, "symmetry": "B2 (∥ b)", "relative_intensity": 33, "raman_active": true, "kinetic_energy": "O 88%", "motion": "stretches Ga–O and Al–O"}, {"frequency_cm-1": 763, "symmetry": "A2", "relative_intensity": null, "raman_active": true, "kinetic_energy": "O 96%", "motion": "stretches Ga–O"}, {"frequency_cm-1": 771, "symmetry": "B2 (∥ b)", "relative_intensity": 7, "raman_active": true, "kinetic_energy": "O 93%", "motion": "stretches Al–O and Ga–O"}, {"frequency_cm-1": 776, "symmetry": "A1 (∥ c)", "relative_intensity": 0, "raman_active": true, "kinetic_energy": "O 93%", "motion": "stretches Ga–O"}, {"frequency_cm-1": 776, "symmetry": "B1 (∥ a)", "relative_intensity": 0, "raman_active": true, "kinetic_energy": "O 77%, Al 20%", "motion": "stretches Al–O and Ga–O"}, {"frequency_cm-1": 781, "symmetry": "A2", "relative_intensity": null, "raman_active": true, "kinetic_energy": "O 84%", "motion": "stretches Al–O"}, {"frequency_cm-1": 839, "symmetry": "B1 (∥ a)", "relative_intensity": 2, "raman_active": true, "kinetic_energy": "O 77%, Al 19%", "motion": "stretches Al–O and Ga–O"}]}, "ground_state": {"method": "r²SCAN", "program": "dft", "energy_above_hull_meV_per_atom": 30, "magnetic_order": "none"}, "notes_on_the_results": {"notes": ["The second strongest line, at 555 cm⁻¹, is 88% as strong as the strongest, so a small error could make them change places.", "The Born charges, as means over directions and each element's atoms, are 3.00 for Ga, 3.08 for Al and −2.03 for O. A line's dipole needn't follow from the mean Born charges, since their principal values run from −2.51 to −1.34 for O."]}, "run_times": {"this_property": ["r²SCAN DFPT Γ-point phonons, permittivity and Born charges with their ground state (40 atoms, 24 k-points, further k-points of its own for the field's response): 2.5 min on 16 vCPUs (AMD EPYC)."]}}